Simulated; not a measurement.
{"formula": "Cs2Pa2USe6", "space_group": "C2/m", "property": "band gap", "method": {"name": "HSE06, without phonons or spin–orbit coupling", "program": "dft", "known_error": "In our tests HSE06 and r²SCAN disagreed on which magnets are half-metals, as on Co₂MnSi and Co₂FeSi, and we have no test of one spin's gap against measurement."}, "notes": ["HSE06 exaggerates a metal's splitting of the spins, and can make a half-metal of one that really has no such gap, or no moments.", "The calculation keeps the crystal's symmetry, so it could miss a gap that needs orbitals or charges to order, or atoms to pair.", "The remaining notes are on the crystal's structure and ground state.", "Few compounds of Pa have been made, so a missing competing phase is likelier than usual.", "A partly filled 5f shell has several states in r²SCAN, and a calculation can end in one that is up to 0.1 eV per atom above the lowest, with another gap and another ranking of the magnetic orders.", "The ground state's moments on protactinium and uranium are the spins alone, without the orbital moments that spin–orbit coupling brings. The real moments on protactinium and uranium, and their order, may be quite different, or they may vanish.", "r²SCAN puts the filled 5f levels of protactinium and uranium too high and the empty ones too low, which can close a gap, and then makes its magnetic order unreliable.", "r²SCAN+rVV10 can give a metal moments that are too large, or that the real one lacks, and can choose the wrong order."], "caution": "Some of these results are doubtful; see the notes after them.", "structure": {"cell": {"a": 7.32, "b": 12.63, "c": 8.873, "beta": 105.55}, "sites": [["Cs", "4g", 0, 0.1675, 0], ["Pa", "4h", 0, 0.3369, 0.5], ["U", "2c", 0, 0, 0.5], ["Se", "4i", 0.2728, 0, 0.3076], ["Se", "8j", 0.229, 0.1701, 0.6868]], "relaxed_in": "r²SCAN+rVV10", "starting_structure": "a calculated one from the Alexandria database"}, "values": {"band_gap_eV": 0.0, "gap_of_one_spin_eV": 3.31}, "ground_state": {"method": "r²SCAN+rVV10", "program": "dft", "energy_above_hull_meV_per_atom": 28, "band_gap_eV": 0.0, "band_gap_with_spin_orbit_eV": 0.0, "magnetic_order": "ferromagnetic", "kind_of_order_is_decided_in_this_method": false}, "notes_on_the_results": {"notes": ["The valence and conduction bands overlap, by at least 0.12 eV.", "It is a half-metal in HSE06: the minority spin has a gap of 3.31 eV, with the Fermi level about 3.0 eV above the gap's lower edge.", "HSE06's state is the lower of two that were found with the d or f orbitals filled differently, by 26 meV per atom.", "In r²SCAN+rVV10 it is a half-metal too.", "The remaining notes are on the crystal's structure and ground state.", "The magnetic order is undecided, since the lowest states are too close to rank with confidence.", "Spin–orbit coupling takes the ground state's density of states at the Fermi level from 0.27 to 0.36 per eV per atom."]}, "run_times": {"this_property": ["HSE06 single point with band energies (11 atoms, 45 k-points, bands at 7 k-points, spin-polarised): 64 min on 16 vCPUs (Intel Xeon).", "HSE06 single point with band energies (11 atoms, 45 k-points, bands at 7 k-points, spin-polarised): 11 min on 32 vCPUs (Intel Xeon).", "PBEsol+U single point, 3 runs (11 atoms, 8 k-points, spin-polarised): 31 to 87 s each on 4 vCPUs (Intel Xeon), summing to 2.6 min.", "PBEsol+U search for the lowest filling of the orbitals (11 atoms, 8 k-points, spin-polarised, light settings): 7.4 min on 4 vCPUs (Intel Xeon).", "HSE06 single point with band energies, with its SCF unconverged, 4 runs (11 atoms, 45 k-points, bands at 7 k-points, spin-polarised): 2.5 to 4.1 min each on 32 vCPUs (Intel Xeon), summing to 13 min.", "Together these used 31 vCPU-hours."]}}